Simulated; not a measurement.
{"formula": "Nd3ReO7", "space_group": "Cmcm", "property": "magnetic ground state among collinear orders", "method": {"name": "r²SCAN", "program": "our DFT code", "known_error": "On insulators without a U in our tests, it told rightly whether a magnet has a net moment or is an antiferromagnet in 124 of 135, missed measured ordered moments by 0.4 μB on average, and gave an order to 9 of 22 that really have none. Its competing phases and elements may have used one too. Put on one zero, their energies agreed within 0.13 meV per atom in nine of ten, but about one magnetic run in fifty ended in another state."}, "notes": ["The moments are spins alone, and a site's is that within a sphere whose radius is about 0.4 of its atom's shortest bond. That holds only a third to three quarters of a 4d or 5d ion's spin.", "A label such as O3 counts that element's sites, in the structure's order.", "Nd is calculated as trivalent, with its 4f electrons held in the core, so their moment and levels are left out. Its PAW file is pslibrary's, regenerated with an added f projector that was set by agreement with VASP."], "caution": "Some of these results are doubtful; see the notes after them.", "values": {"magnetic_order_without_4f_moments": "antiferromagnetic", "kind_of_order_is_decided_in_this_method": true, "net_moment_without_4f_moments_μB_per_formula_unit": 0.0, "site_moments_without_4f_moments_μB": {"Re": [0.84, -0.84], "O3": [0.04, -0.04]}, "list_of_orders": [{"order": "the ground state's order (spins opposed in all of the Re–Re pairs at 3.82 Å and none at 6.59 Å)", "energy_meV_per_magnetic_atom": -70}, {"order": "spins opposed in all of the Re–Re pairs at 3.82 Å and half at 6.59 Å", "energy_meV_per_magnetic_atom": -70}, {"order": "spins opposed in all of the Re–Re pairs at 3.82 Å and all at 6.59 Å", "energy_meV_per_magnetic_atom": -69}, {"order": "parallel spins", "energy_meV_per_magnetic_atom": 0}]}, "structure": {"cell": {"a": 10.906, "b": 7.416, "c": 7.639}, "sites": [["Nd", "4a", 0, 0, 0], ["Nd", "8g", 0.221, 0.3059, 0.25], ["Re", "4b", 0, 0.5, 0], ["O", "4c", 0, 0.4222, 0.25], ["O", "8g", 0.1309, 0.0249, 0.25], ["O", "16h", 0.1253, 0.3154, 0.5383]], "relaxed_in": "r²SCAN", "starting_structure": "a measured one from the Crystallography Open Database"}, "ground_state": {"method": "r²SCAN", "program": "our DFT code", "energy_above_hull_meV_per_atom": 40}, "notes_on_the_results": {"notes": ["By their coarse meshes of k-points, the list's energies can be several meV off.", "Spins are opposed in all of the Re–Re pairs at 3.82 Å. The spins form alternating (001) layers, 3.8 Å apart. The pairs that O bridges at over 140° are Re–O–Re at 3.82 Å (146°), all opposed.", "No state is clearly lower than this one, of those found from 17 collinear starts. The list's distances and energies, per Re, are from rougher runs with fewer k-points, on one structure close to the final one. With the two compared states relaxed and with the full k-points, this state lies 64 meV per Re below parallel spins. The list leaves out further states, from +5.8 up. In the list, the state at 0 is a metal.", "A further run with spin–orbit coupling gave no result, since in it the electrons did not reach self-consistency.", "Without a U, the gap in r²SCAN of a compound with moments on an open d shell can be several times too narrow.", "The ground state leaves out spin–orbit coupling, which is strong on Re, and can change or remove the moments, and with them the order and any gap."]}}